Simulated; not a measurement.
{"formula": "Ba8Rh3Pt", "space_group": "R-3m", "property": "optical response and colour of a metal", "method": {"name": "r²SCAN+rVV10", "program": "dft", "known_error": "In our tests on 21 metals, its reflectance near 633 nm missed the measured one by 4 percentage points in the median, but by 19 to 28 in copper, TiN and AuAl₂, and in an earlier test by 38 in VN."}, "notes": ["The spectrum is that of independent particles, without local fields or spin–orbit coupling. The free electrons' damping isn't calculated, but taken as 0.1 eV. The transitions between bands are smeared by 0.1 eV, and their lifetimes, which would smooth peaks and dips, are left out.", "A reflectance is a flat surface's at normal incidence, and the colour is that of its mirror reflection in daylight. They and ε are means over polarisations. The film is free-standing and has that mean ε, and the sunlight is AM1.5G. The sphere is far smaller than the wavelength, and a value for a range is a mean over photon energy. The dip is the lowest clear local minimum from 390 to 750 nm, and its place is only rough.", "Local fields would change ε most for light polarised perpendicular to its layers.", "The lowest plasmon is taken as the first energy at which ε₁ rises through zero with an ε₂ under 2, or under 5 if that zero is sharp. The strongest peak of energy loss can lie far higher."], "structure": {"cell": {"a": 9.041, "c": 21.072}, "sites": [["Ba", "6c", 0, 0, 0.2427], ["Ba", "18h", 0.1635, 0.8365, 0.0913], ["Rh", "9d", 0.5, 0, 0.5], ["Pt", "3b", 0, 0, 0.5]], "relaxed_in": "r²SCAN+rVV10", "starting_structure": "a calculated one from the Alexandria database"}, "values": {"unscreened_plasma_energy_of_free_electrons_eV": 2.86, "least_unscreened_plasma_energy_over_polarisations_eV": 2.73, "polarisation_of_plasmon_and_onset": "along c", "lowest_plasmon_eV": 5.67, "interband_onset_eV": null, "reflectance_percent": {"450 nm": 40, "550 nm": 42, "633 nm": 39, "650 nm": 39}, "permittivity_at_633_nm": {"ε1": 3.7, "ε2": 11}, "dip_in_reflectance": {"wavelength_nm": 410, "reflectance_percent": 36}, "interband_ε2": {"0.5 eV": 7.4, "0.75 eV": 13, "1 eV": 16, "1.25 eV": 13, "1.5 eV": 13, "2 eV": 11, "3 eV": 7.5, "5 eV": 2.8}, "colour_CIELAB": {"L*": 71, "a*": -2, "b*": 2, "C*": 3}, "sunlight_absorbed_by_an_opaque_piece_percent": 57, "daylight_through_a_10_nm_film_percent": 37, "width_of_hyperbolic_range_eV": 0.0, "absorption_of_a_small_sphere_in_water_um2_per_um3": {"400 to 700 nm": 23, "700 to 1350 nm": 8.6}, "mean_interband_ε2_from_800_to_2500_nm": 13}, "ground_state": {"method": "r²SCAN+rVV10", "program": "dft", "energy_above_hull_meV_per_atom": 24, "magnetic_order": "none"}, "notes_on_the_results": {"notes": ["The free electrons' plasma energy is 2.86 eV (2.7 across c and 3.1 along c). The plasmon is given for light polarised along c, where the crystal conducts best. That polarisation's ε₁ first rises through zero at 0.81 eV, but with an ε₂ of 12 that is too damped to count as a plasmon. The lowest zero that is sharp, or has little loss, is the plasmon at 5.67 eV. By axis, the lowest plasmons are: none under 8 eV (a zero at 0.58 eV is too damped) across c and 5.67 eV (a zero at 0.81 eV is too damped) along c.", "Up to 8 eV, the mean ε₂ of the transitions between bands has local peaks of 16 at 1.0 eV and 3.3 at 6.5 eV. For light polarised along c, the ε₂ of the transitions between bands is already over 1 at 0.3 eV, the lowest energy that is looked at, so no onset is given. A clear window, in which it stays under 1 just above the plasmon, is looked for only where the plasmon lies under 5 eV.", "Between 0.5 and 5 eV, a small sphere of it in water absorbs with its most prominent peak at 4.56 eV, where its cross-section for each volume is 113 μm² per μm³ and ε is −1.7 + 3.2i for the polarisation that absorbs most. The sphere's plasmon needs ε₁ near −3.5 and a small ε₂.", "From 7.62 eV to 8 eV, the highest that is looked at, ε₁ is negative for one polarisation and positive for another, and that is the widest of several such stretches. But to count as hyperbolic it has to be larger in size than ε₂ in both, and no such range is 0.05 eV wide. Within that stretch it comes nearest at 7.96 eV, where ε is −0.28 + 1.3i across c and 0.23 + 1.3i along c."]}, "run_times": {"this_property": ["r²SCAN+rVV10 single point with independent-particle optics (12 atoms, 5×5×5 k-mesh, 265 bands, k·p interpolation between the k-points): 2.6 min on 4 vCPUs (AMD EPYC)."]}}